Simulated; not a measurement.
{"material": "amorphous Zr₀.₈Ti₀.₂O₂ on GaN", "family": "amorphous insulators on GaN and silicon carbide", "design": {"channel": "GaN", "host": "Zr", "guest": "Ti", "share": 0.2, "nitrogen": 0}, "what": "one periodic stack of amorphous Zr₀.₈Ti₀.₂O₂ and GaN(0001), with two interfaces", "formula": "Ga120Ti7Zr28H18N120O79", "method": "Quenched from the melt with the learned potential PET-MAD, and partly relaxed in r²SCAN with the channel's inner planes held. The barriers use this stack's line-up, HSE06 edges for the channel, and dielectric-dependent PBE0 edges for the vibrating glass. The channel is two mirrored halves, whose backs are capped with hydrogen and face each other across a gap.", "check_against_measurements": {"summary": "Barriers for holes were compared with 18 photoemission values from three groups, mostly of simple oxides on GaN. A change of insulator within one group's values was 0.63 eV off, against 1.03 eV for predicting no change, but among the metal oxides alone it was hardly better than predicting no change. Barriers for electrons failed the same check (1.6 eV off, no better than no change), and oxynitrides, the interface's own dipole and the other properties are unchecked.", "properties": {"barrier for holes": {"bar": "missed, with an error in a change of 0.63 eV, where 0.5 was allowed and predicting no change gives 1.03", "least_change_taken_as_resolved": "0.65 eV"}}, "failed": {"barrier for electrons": "an error in a change of 1.63 eV, against a bar of 0.50 and 1.60 for predicting no change"}}, "known_limit": "Against 12 measured cases on GaN and SiC, ten of this method's conduction edges were within about 0.8 eV, as often high as low. MgO's was about 3 eV too low, and that of an oxide of Al and Ti 1.5 eV too high. So a change in the barrier for electrons between insulators was no better than predicting none.", "caveats": ["By our own rule, a cell is partly crystallised if its cations' strongest Bragg peak is over half a perfect crystal's. Glassy ones have 0.15 to 0.4 of it, and some lie between.", "The hybrid's gaps of these glasses can miss those of real films by about 2 eV either way. Silica's is 9.9 eV against a measured 8.9 (Afanas'ev and Stesmans, 2000), and MgO's barriers on GaN are 2.3 eV for holes and 0.1 for electrons, against a measured 1.2 and 2.8 (Supardan and colleagues, 2019)."], "against_photoemission": "This very pair wasn't compared. In the check's ZrO₂ on GaN, the insulator's conduction edge over the channel's valence edge is 0.32 eV below one group's measured value, and the barrier for holes is 0.75 eV above one group's measured value. This design may miss by another amount.", "quench_ps": 13.8, "partly_crystallised": false, "strongest_bragg_peak_of_the_cations": 0.372, "barriers_ev": {"electrons": 0.867, "holes": 1.259}, "r2scan_gap_at_one_k_point_ev": 2.422, "largest_force_left_ev_angstrom": 0.08, "structure_from_learned_potential": {"lattice_angstrom": [[9.567, 5.524, 0.0], [-9.567, 5.524, 0.0], [0.0, 0.0, 44.415]], "sites_fractional": [["Ga", 0.9976, 0.4996, 0.6313], ["Ga", 0.1649, 0.8348, 0.6292], ["Ga", 0.9967, 0.9959, 0.631], ["Ga", 0.1662, 0.3316, 0.6331], ["Ga", 0.331, 0.6642, 0.6325], ["Ga", 0.3314, 0.1672, 0.6334], ["Ga", 0.5001, 0.4989, 0.6308], ["Ga", 0.6603, 0.8291, 0.6297], ["Ga", 0.4986, 0.0012, 0.6314], ["Ga", 0.6662, 0.3325, 0.6319], ["Ga", 0.8329, 0.6667, 0.6306], ["Ga", 0.8295, 0.1628, 0.6322], ["N", 0.1653, 0.6662, 0.6177], ["N", 0.3335, 0.0029, 0.6169], ["N", 0.164, 0.1646, 0.6181], ["N", 0.3302, 0.4966, 0.6171], ["N", 0.495, 0.8333, 0.6171], ["N", 0.4989, 0.3304, 0.6178], ["N", 0.6669, 0.6663, 0.6162], ["N", 0.8303, 0.9979, 0.6172], ["N", 0.6663, 0.1663, 0.6172], ["N", 0.8311, 0.4985, 0.6167], ["N", 0.9976, 0.8323, 0.6158], ["N", 0.998, 0.3304, 0.6184], ["Ga", 0.1668, 0.6663, 0.5734], ["Ga", 0.3339, 0.0012, 0.5733], ["Ga", 0.1668, 0.1667, 0.5738], ["Ga", 0.3326, 0.4993, 0.5735], ["Ga", 0.4988, 0.8333, 0.5732], ["Ga", 0.4998, 0.3325, 0.5737], ["Ga", 0.667, 0.6665, 0.5728], ["Ga", 0.8332, 0.0, 0.5733], ["Ga", 0.6668, 0.1667, 0.5734], ["Ga", 0.833, 0.4996, 0.5731], ["Ga", 0.9994, 0.8332, 0.5725], ["Ga", 1.0, 0.3326, 0.5739], ["N", 0.0, 0.5, 0.5588], ["N", 0.1667, 0.8333, 0.5588], ["N", 0.0, 0.0, 0.5588], ["N", 0.1667, 0.3333, 0.5588], ["N", 0.3333, 0.6667, 0.5588], ["N", 0.3333, 0.1667, 0.5588], ["N", 0.5, 0.5, 0.5588], ["N", 0.6667, 0.8333, 0.5588], ["N", 0.5, 0.0, 0.5588], ["N", 0.6667, 0.3333, 0.5588], ["N", 0.8333, 0.6667, 0.5588], ["N", 0.8333, 0.1667, 0.5588], ["Ga", 0.0, 0.5, 0.5148], ["Ga", 0.1667, 0.8333, 0.5148], ["Ga", 0.0, 0.0, 0.5148], ["Ga", 0.1667, 0.3333, 0.5148], ["Ga", 0.3333, 0.6667, 0.5148], ["Ga", 0.3333, 0.1667, 0.5148], ["Ga", 0.5, 0.5, 0.5148], ["Ga", 0.6667, 0.8333, 0.5148], ["Ga", 0.5, 0.0, 0.5148], ["Ga", 0.6667, 0.3333, 0.5148], ["Ga", 0.8333, 0.6667, 0.5148], ["Ga", 0.8333, 0.1667, 0.5148], ["N", 0.1667, 0.6667, 0.5004], ["N", 0.3333, 1.0, 0.5004], ["N", 0.1667, 0.1667, 0.5004], ["N", 0.3333, 0.5, 0.5004], ["N", 0.5, 0.8333, 0.5004], ["N", 0.5, 0.3333, 0.5004], ["N", 0.6667, 0.6667, 0.5004], ["N", 0.8333, 1.0, 0.5004], ["N", 0.6667, 0.1667, 0.5004], ["N", 0.8333, 0.5, 0.5004], ["N", 0.0, 0.8333, 0.5004], ["N", 1.0, 0.3333, 0.5004], ["Ga", 0.1667, 0.6667, 0.4563], ["Ga", 0.3333, 1.0, 0.4563], ["Ga", 0.1667, 0.1667, 0.4563], ["Ga", 0.3333, 0.5, 0.4563], ["Ga", 0.5, 0.8333, 0.4563], ["Ga", 0.5, 0.3333, 0.4563], ["Ga", 0.6667, 0.6667, 0.4563], ["Ga", 0.8333, 1.0, 0.4563], ["Ga", 0.6667, 0.1667, 0.4563], ["Ga", 0.8333, 0.5, 0.4563], ["Ga", 0.0, 0.8333, 0.4563], ["Ga", 1.0, 0.3333, 0.4563], ["N", 0.0, 0.5, 0.4419], ["N", 0.1667, 0.8333, 0.4419], ["N", 0.0, 0.0, 0.4419], ["N", 0.1667, 0.3333, 0.4419], ["N", 0.3333, 0.6667, 0.4419], ["N", 0.3333, 0.1667, 0.4419], ["N", 0.5, 0.5, 0.4419], ["N", 0.6667, 0.8333, 0.4419], ["N", 0.5, 0.0, 0.4419], ["N", 0.6667, 0.3333, 0.4419], ["N", 0.8333, 0.6667, 0.4419], ["N", 0.8333, 0.1667, 0.4419], ["Ga", 0.0, 0.5, 0.3978], ["Ga", 0.1667, 0.8333, 0.3978], ["Ga", 0.0, 0.0, 0.3978], ["Ga", 0.1667, 0.3333, 0.3978], ["Ga", 0.3333, 0.6667, 0.3978], ["Ga", 0.3333, 0.1667, 0.3978], ["Ga", 0.5, 0.5, 0.3978], ["Ga", 0.6667, 0.8333, 0.3978], ["Ga", 0.5, 0.0, 0.3978], ["Ga", 0.6667, 0.3333, 0.3978], ["Ga", 0.8333, 0.6667, 0.3978], ["Ga", 0.8333, 0.1667, 0.3978], ["N", 0.1667, 0.6667, 0.3834], ["N", 0.3333, 1.0, 0.3834], ["N", 0.1667, 0.1667, 0.3834], ["N", 0.3333, 0.5, 0.3834], ["N", 0.5, 0.8333, 0.3834], ["N", 0.5, 0.3333, 0.3834], ["N", 0.6667, 0.6667, 0.3834], ["N", 0.8333, 1.0, 0.3834], ["N", 0.6667, 0.1667, 0.3834], ["N", 0.8333, 0.5, 0.3834], ["N", 0.0, 0.8333, 0.3834], ["N", 1.0, 0.3333, 0.3834], ["H", 0.3333, 1.0, 0.3604], ["H", 0.1667, 0.1667, 0.3604], ["H", 0.3333, 0.5, 0.3604], ["H", 0.5, 0.8333, 0.3604], ["H", 0.6667, 0.6667, 0.3604], ["H", 0.6667, 0.1667, 0.3604], ["H", 0.8333, 0.5, 0.3604], ["H", 0.0, 0.8333, 0.3604], ["H", 1.0, 0.3333, 0.3604], ["Ga", 0.9981, 0.5045, 0.9986], ["Ga", 0.1648, 0.8342, 0.9997], ["Ga", 0.9985, 0.0021, 0.0004], ["Ga", 0.1603, 0.3309, 0.0008], ["Ga", 0.3324, 0.668, 0.0007], ["Ga", 0.3316, 0.1666, 0.9987], ["Ga", 0.4956, 0.4978, 0.999], ["Ga", 0.6653, 0.8341, 0.0011], ["Ga", 0.4979, 0.0021, 0.9994], ["Ga", 0.668, 0.3376, 0.0006], ["Ga", 0.8313, 0.6693, 0.0017], ["Ga", 0.8281, 0.1651, 0.0024], ["N", 0.1657, 0.6671, 0.0141], ["N", 0.3326, 0.0007, 0.0147], ["N", 0.1649, 0.1675, 0.0142], ["N", 0.3283, 0.4979, 0.0143], ["N", 0.499, 0.8356, 0.0143], ["N", 0.4989, 0.3337, 0.0138], ["N", 0.6609, 0.6648, 0.0144], ["N", 0.831, 0.9998, 0.0155], ["N", 0.663, 0.1681, 0.0147], ["N", 0.8332, 0.5037, 0.0152], ["N", 0.9985, 0.8361, 0.0146], ["N", 0.9958, 0.3358, 0.014], ["Ga", 0.1664, 0.6667, 0.058], ["Ga", 0.3335, 0.0003, 0.0581], ["Ga", 0.167, 0.1667, 0.0582], ["Ga", 0.333, 0.4997, 0.0582], ["Ga", 0.4999, 0.834, 0.0583], ["Ga", 0.4996, 0.3332, 0.0579], ["Ga", 0.6655, 0.6659, 0.0584], ["Ga", 0.8333, 0.9996, 0.059], ["Ga", 0.6656, 0.1666, 0.0586], ["Ga", 0.8337, 0.5003, 0.0586], ["Ga", 0.0004, 0.834, 0.0585], ["Ga", 0.9999, 0.3345, 0.0583], ["N", 0.0, 0.5, 0.0729], ["N", 0.1667, 0.8333, 0.0729], ["N", 0.0, 0.0, 0.0729], ["N", 0.1667, 0.3333, 0.0729], ["N", 0.3333, 0.6667, 0.0729], ["N", 0.3333, 0.1667, 0.0729], ["N", 0.5, 0.5, 0.0729], ["N", 0.6667, 0.8333, 0.0729], ["N", 0.5, 0.0, 0.0729], ["N", 0.6667, 0.3333, 0.0729], ["N", 0.8333, 0.6667, 0.0729], ["N", 0.8333, 0.1667, 0.0729], ["Ga", 0.0, 0.5, 0.1169], ["Ga", 0.1667, 0.8333, 0.1169], ["Ga", 0.0, 0.0, 0.1169], ["Ga", 0.1667, 0.3333, 0.1169], ["Ga", 0.3333, 0.6667, 0.1169], ["Ga", 0.3333, 0.1667, 0.1169], ["Ga", 0.5, 0.5, 0.1169], ["Ga", 0.6667, 0.8333, 0.1169], ["Ga", 0.5, 0.0, 0.1169], ["Ga", 0.6667, 0.3333, 0.1169], ["Ga", 0.8333, 0.6667, 0.1169], ["Ga", 0.8333, 0.1667, 0.1169], ["N", 0.1667, 0.6667, 0.1314], ["N", 0.3333, 1.0, 0.1314], ["N", 0.1667, 0.1667, 0.1314], ["N", 0.3333, 0.5, 0.1314], ["N", 0.5, 0.8333, 0.1314], ["N", 0.5, 0.3333, 0.1314], ["N", 0.6667, 0.6667, 0.1314], ["N", 0.8333, 1.0, 0.1314], ["N", 0.6667, 0.1667, 0.1314], ["N", 0.8333, 0.5, 0.1314], ["N", 0.0, 0.8333, 0.1314], ["N", 1.0, 0.3333, 0.1314], ["Ga", 0.1667, 0.6667, 0.1754], ["Ga", 0.3333, 1.0, 0.1754], ["Ga", 0.1667, 0.1667, 0.1754], ["Ga", 0.3333, 0.5, 0.1754], ["Ga", 0.5, 0.8333, 0.1754], ["Ga", 0.5, 0.3333, 0.1754], ["Ga", 0.6667, 0.6667, 0.1754], ["Ga", 0.8333, 1.0, 0.1754], ["Ga", 0.6667, 0.1667, 0.1754], ["Ga", 0.8333, 0.5, 0.1754], ["Ga", 0.0, 0.8333, 0.1754], ["Ga", 1.0, 0.3333, 0.1754], ["N", 0.0, 0.5, 0.1898], ["N", 0.1667, 0.8333, 0.1898], ["N", 0.0, 0.0, 0.1898], ["N", 0.1667, 0.3333, 0.1898], ["N", 0.3333, 0.6667, 0.1898], ["N", 0.3333, 0.1667, 0.1898], ["N", 0.5, 0.5, 0.1898], ["N", 0.6667, 0.8333, 0.1898], ["N", 0.5, 0.0, 0.1898], ["N", 0.6667, 0.3333, 0.1898], ["N", 0.8333, 0.6667, 0.1898], ["N", 0.8333, 0.1667, 0.1898], ["Ga", 0.0, 0.5, 0.2339], ["Ga", 0.1667, 0.8333, 0.2339], ["Ga", 0.0, 0.0, 0.2339], ["Ga", 0.1667, 0.3333, 0.2339], ["Ga", 0.3333, 0.6667, 0.2339], ["Ga", 0.3333, 0.1667, 0.2339], ["Ga", 0.5, 0.5, 0.2339], ["Ga", 0.6667, 0.8333, 0.2339], ["Ga", 0.5, 0.0, 0.2339], ["Ga", 0.6667, 0.3333, 0.2339], ["Ga", 0.8333, 0.6667, 0.2339], ["Ga", 0.8333, 0.1667, 0.2339], ["N", 0.1667, 0.6667, 0.2483], ["N", 0.3333, 1.0, 0.2483], ["N", 0.1667, 0.1667, 0.2483], ["N", 0.3333, 0.5, 0.2483], ["N", 0.5, 0.8333, 0.2483], ["N", 0.5, 0.3333, 0.2483], ["N", 0.6667, 0.6667, 0.2483], ["N", 0.8333, 1.0, 0.2483], ["N", 0.6667, 0.1667, 0.2483], ["N", 0.8333, 0.5, 0.2483], ["N", 0.0, 0.8333, 0.2483], ["N", 1.0, 0.3333, 0.2483], ["H", 0.3333, 1.0, 0.2713], ["H", 0.1667, 0.1667, 0.2713], ["H", 0.3333, 0.5, 0.2713], ["H", 0.5, 0.8333, 0.2713], ["H", 0.6667, 0.6667, 0.2713], ["H", 0.6667, 0.1667, 0.2713], ["H", 0.8333, 0.5, 0.2713], ["H", 0.0, 0.8333, 0.2713], ["H", 1.0, 0.3333, 0.2713], ["O", 0.7054, 0.5011, 0.7227], ["O", 0.3942, 0.6447, 0.9025], ["Zr", 0.5988, 0.4501, 0.8124], ["O", 0.9861, 0.5281, 0.9578], ["O", 0.3006, 0.8603, 0.8486], ["Zr", 0.2631, 0.7019, 0.8794], ["O", 0.8347, 0.6898, 0.9031], ["Zr", 0.7901, 0.6853, 0.7441], ["O", 0.6657, 0.7993, 0.9018], ["O", 0.2596, 0.5597, 0.8475], ["O", 0.0371, 0.7922, 0.8339], ["O", 0.4488, 0.7489, 0.7382], ["O", 0.2786, 0.0784, 0.8109], ["O", 0.3412, 0.6517, 0.6731], ["Ti", 0.0241, 0.8449, 0.6978], ["O", 0.7301, 0.3766, 0.9022], ["O", 0.6412, 0.8177, 0.6713], ["O", 0.6918, 0.337, 0.6738], ["O", 1.0, 0.0141, 0.784], ["O", 0.5238, 0.5523, 0.8419], ["Zr", 0.1905, 0.9757, 0.8538], ["O", 0.041, 0.0241, 0.8406], ["Zr", 0.5106, 0.8295, 0.9301], ["O", 0.1212, 0.6148, 0.7888], ["O", 0.8189, 0.1536, 0.9602], ["O", 0.8052, 0.1677, 0.7901], ["Ti", 0.9679, 0.1774, 0.9373], ["O", 0.8549, 0.2009, 0.8573], ["Zr", 0.3004, 0.9928, 0.9331], ["Zr", 0.7519, 0.0025, 0.8722], ["O", 0.701, 0.3528, 0.9591], ["Zr", 0.8491, 0.5369, 0.9328], ["O", 0.0697, 0.5669, 0.8902], ["O", 0.8237, 0.6782, 0.9597], ["O", 0.8632, 0.6675, 0.6718], ["Ti", 0.5591, 0.7407, 0.7695], ["O", 0.7683, 0.426, 0.8001], ["Zr", 0.0297, 0.3747, 0.7028], ["O", 0.3269, 0.9029, 0.7755], ["O", 0.3629, 0.422, 0.7233], ["O", 0.5085, 0.0062, 0.957], ["Zr", 0.3354, 0.4091, 0.8604], ["Zr", 0.8303, 0.8431, 0.9327], ["O", 0.3291, 0.5458, 0.7752], ["O", 0.1999, 0.3751, 0.8974], ["O", 0.897, 0.7118, 0.7828], ["Zr", 0.667, 0.1684, 0.7031], ["O", 0.9867, 0.4881, 0.6729], ["Zr", 0.3175, 0.4861, 0.9361], ["Ti", 0.8272, 0.5056, 0.696], ["O", 0.6535, 0.7395, 0.7251], ["O", 0.4628, 0.4796, 0.9581], ["Zr", 0.3918, 0.1166, 0.7688], ["O", 0.0748, 0.2817, 0.783], ["Zr", 0.4445, 0.9322, 0.8145], ["Zr", 0.157, 0.1739, 0.8075], ["O", 0.6695, 0.8332, 0.9588], ["Zr", 0.2597, 0.7115, 0.7498], ["O", 0.9713, 0.0117, 0.959], ["Zr", 0.1671, 0.4657, 0.8052], ["Zr", 0.8904, 0.0946, 0.763], ["Zr", 0.4736, 0.6268, 0.6973], ["O", 0.3421, 0.2262, 0.8661], ["Zr", 0.6835, 0.2004, 0.9288], ["O", 0.586, 0.5834, 0.7751], ["O", 0.615, 0.0277, 0.8428], ["O", 0.4782, 0.1203, 0.726], ["O", 0.5171, 0.5162, 0.671], ["O", 0.755, 0.8475, 0.847], ["O", 0.1672, 0.8731, 0.6698], ["O", 0.3204, 0.169, 0.6754], ["O", 0.7763, 0.6227, 0.8349], ["O", 0.1368, 0.3232, 0.9577], ["Ti", 0.3882, 0.4108, 0.7646], ["O", 0.9084, 0.8836, 0.7248], ["O", 0.6047, 0.3164, 0.8458], ["O", 0.1306, 0.303, 0.8409], ["O", 0.5459, 0.1305, 0.797], ["O", 0.731, 0.0425, 0.7289], ["O", 0.3546, 0.6652, 0.959], ["O", 0.3539, 0.8505, 0.9109], ["O", 0.262, 0.2113, 0.7583], ["O", 0.6431, 0.0176, 0.9069], ["O", 0.839, 0.3427, 0.7191], ["O", 0.9075, 0.0368, 0.9065], ["O", 0.3229, 0.1493, 0.9583], ["O", 0.1805, 0.0084, 0.7179], ["Zr", 0.9517, 0.5996, 0.8124], ["Zr", 0.0306, 0.3736, 0.8736], ["O", 0.7476, 0.8649, 0.7786], ["O", 0.5104, 0.3341, 0.7739], ["O", 0.4886, 0.7915, 0.8007], ["O", 0.1461, 0.525, 0.7288], ["O", 0.1747, 0.9582, 0.8971], ["Zr", 0.8922, 0.852, 0.8146], ["Ti", 0.3311, 0.9937, 0.6965], ["Ti", 0.5272, 0.3004, 0.8837], ["O", 0.4972, 0.0314, 0.6731], ["O", 0.3462, 0.3679, 0.8101], ["O", 0.966, 0.6846, 0.7214], ["O", 0.4924, 0.1549, 0.9084], ["O", 0.155, 0.3178, 0.6755], ["O", 0.0168, 0.1843, 0.7235], ["Zr", 0.2148, 0.2134, 0.7083], ["O", 0.9721, 0.4367, 0.832], ["O", 0.2797, 0.8365, 0.7159], ["O", 0.1677, 0.8443, 0.9593], ["Zr", 0.7954, 0.9465, 0.6979], ["Zr", 0.6802, 0.658, 0.8723], ["Zr", 0.7401, 0.2378, 0.8226], ["O", 0.5191, 0.4609, 0.8936], ["O", 0.9699, 0.9681, 0.6726], ["O", 0.8063, 0.1343, 0.6743], ["O", 0.9139, 0.2806, 0.913]]}, "structure_after_r2scan": {"lattice_angstrom": [[9.567, 5.524, 0.0], [-9.567, 5.524, 0.0], [0.0, 0.0, 44.415]], "sites_fractional": [["Ga", 0.9993, 0.5002, 0.6315], ["Ga", 0.167, 0.8359, 0.63], ["Ga", 0.9978, 0.9958, 0.6307], ["Ga", 0.1687, 0.3327, 0.633], ["Ga", 0.3328, 0.6643, 0.6326], ["Ga", 0.3337, 0.1682, 0.6334], ["Ga", 0.5012, 0.499, 0.6306], ["Ga", 0.6613, 0.829, 0.6293], ["Ga", 0.5005, 0.0018, 0.6313], ["Ga", 0.6682, 0.333, 0.6322], ["Ga", 0.8332, 0.6654, 0.6303], ["Ga", 0.8311, 0.1625, 0.6321], ["N", 0.1671, 0.6673, 0.6179], ["N", 0.3352, 0.0035, 0.6171], ["N", 0.1656, 0.1649, 0.6182], ["N", 0.3319, 0.4973, 0.617], ["N", 0.4964, 0.8338, 0.617], ["N", 0.5011, 0.3309, 0.6177], ["N", 0.6679, 0.6663, 0.6161], ["N", 0.8315, 0.9976, 0.617], ["N", 0.668, 0.1669, 0.6173], ["N", 0.8329, 0.498, 0.6166], ["N", 0.9993, 0.8319, 0.6161], ["N", 0.9999, 0.331, 0.6185], ["Ga", 0.167, 0.6667, 0.5736], ["Ga", 0.3341, 0.0013, 0.5734], ["Ga", 0.1671, 0.167, 0.5739], ["Ga", 0.3328, 0.4995, 0.5735], ["Ga", 0.4988, 0.8334, 0.5732], ["Ga", 0.5002, 0.3326, 0.5737], ["Ga", 0.667, 0.6664, 0.5727], ["Ga", 0.8333, 0.0, 0.5731], ["Ga", 0.667, 0.167, 0.5735], ["Ga", 0.8331, 0.4994, 0.5731], ["Ga", 0.9997, 0.8331, 0.5727], ["Ga", 0.0003, 0.3328, 0.574], ["N", 0.0, 0.5, 0.5588], ["N", 0.1667, 0.8333, 0.5588], ["N", 0.0, 0.0, 0.5588], ["N", 0.1667, 0.3333, 0.5588], ["N", 0.3333, 0.6667, 0.5588], ["N", 0.3333, 0.1667, 0.5588], ["N", 0.5, 0.5, 0.5588], ["N", 0.6667, 0.8333, 0.5588], ["N", 0.5, 0.0, 0.5588], ["N", 0.6667, 0.3333, 0.5588], ["N", 0.8333, 0.6667, 0.5588], ["N", 0.8333, 0.1667, 0.5588], ["Ga", 0.0, 0.5, 0.5148], ["Ga", 0.1667, 0.8333, 0.5148], ["Ga", 0.0, 0.0, 0.5148], ["Ga", 0.1667, 0.3333, 0.5148], ["Ga", 0.3333, 0.6667, 0.5148], ["Ga", 0.3333, 0.1667, 0.5148], ["Ga", 0.5, 0.5, 0.5148], ["Ga", 0.6667, 0.8333, 0.5148], ["Ga", 0.5, 0.0, 0.5148], ["Ga", 0.6667, 0.3333, 0.5148], ["Ga", 0.8333, 0.6667, 0.5148], ["Ga", 0.8333, 0.1667, 0.5148], ["N", 0.1667, 0.6667, 0.5004], ["N", 0.3333, 1.0, 0.5004], ["N", 0.1667, 0.1667, 0.5004], ["N", 0.3333, 0.5, 0.5004], ["N", 0.5, 0.8333, 0.5004], ["N", 0.5, 0.3333, 0.5004], ["N", 0.6667, 0.6667, 0.5004], ["N", 0.8333, 1.0, 0.5004], ["N", 0.6667, 0.1667, 0.5004], ["N", 0.8333, 0.5, 0.5004], ["N", 0.0, 0.8333, 0.5004], ["N", 1.0, 0.3333, 0.5004], ["Ga", 0.1667, 0.6667, 0.4563], ["Ga", 0.3333, 1.0, 0.4563], ["Ga", 0.1667, 0.1667, 0.4563], ["Ga", 0.3333, 0.5, 0.4563], ["Ga", 0.5, 0.8333, 0.4563], ["Ga", 0.5, 0.3333, 0.4563], ["Ga", 0.6667, 0.6667, 0.4563], ["Ga", 0.8333, 1.0, 0.4563], ["Ga", 0.6667, 0.1667, 0.4563], ["Ga", 0.8333, 0.5, 0.4563], ["Ga", 0.0, 0.8333, 0.4563], ["Ga", 1.0, 0.3333, 0.4563], ["N", 0.0, 0.5, 0.4419], ["N", 0.1667, 0.8333, 0.4419], ["N", 0.0, 0.0, 0.4419], ["N", 0.1667, 0.3333, 0.4419], ["N", 0.3333, 0.6667, 0.4419], ["N", 0.3333, 0.1667, 0.4419], ["N", 0.5, 0.5, 0.4419], ["N", 0.6667, 0.8333, 0.4419], ["N", 0.5, 0.0, 0.4419], ["N", 0.6667, 0.3333, 0.4419], ["N", 0.8333, 0.6667, 0.4419], ["N", 0.8333, 0.1667, 0.4419], ["Ga", 0.0, 0.5, 0.3978], ["Ga", 0.1667, 0.8333, 0.3978], ["Ga", 0.0, 0.0, 0.3978], ["Ga", 0.1667, 0.3333, 0.3978], ["Ga", 0.3333, 0.6667, 0.3978], ["Ga", 0.3333, 0.1667, 0.3978], ["Ga", 0.5, 0.5, 0.3978], ["Ga", 0.6667, 0.8333, 0.3978], ["Ga", 0.5, 0.0, 0.3978], ["Ga", 0.6667, 0.3333, 0.3978], ["Ga", 0.8333, 0.6667, 0.3978], ["Ga", 0.8333, 0.1667, 0.3978], ["N", 0.1667, 0.6667, 0.3834], ["N", 0.3333, 1.0, 0.3834], ["N", 0.1667, 0.1667, 0.3834], ["N", 0.3333, 0.5, 0.3834], ["N", 0.5, 0.8333, 0.3834], ["N", 0.5, 0.3333, 0.3834], ["N", 0.6667, 0.6667, 0.3834], ["N", 0.8333, 1.0, 0.3834], ["N", 0.6667, 0.1667, 0.3834], ["N", 0.8333, 0.5, 0.3834], ["N", 0.0, 0.8333, 0.3834], ["N", 1.0, 0.3333, 0.3834], ["H", 0.3333, 1.0, 0.3604], ["H", 0.1667, 0.1667, 0.3604], ["H", 0.3333, 0.5, 0.3604], ["H", 0.5, 0.8333, 0.3604], ["H", 0.6667, 0.6667, 0.3604], ["H", 0.6667, 0.1667, 0.3604], ["H", 0.8333, 0.5, 0.3604], ["H", 0.0, 0.8333, 0.3604], ["H", 1.0, 0.3333, 0.3604], ["Ga", 0.001, 0.5047, 0.9987], ["Ga", 0.1679, 0.8346, 0.9997], ["Ga", 0.0011, 0.0019, 0.0008], ["Ga", 0.1631, 0.3312, 0.001], ["Ga", 0.3354, 0.6685, 0.0005], ["Ga", 0.335, 0.1666, 0.9986], ["Ga", 0.4985, 0.4978, 0.9992], ["Ga", 0.6684, 0.8342, 0.0012], ["Ga", 0.5012, 0.0024, 0.9993], ["Ga", 0.6707, 0.3375, 0.0004], ["Ga", 0.8335, 0.6691, 0.002], ["Ga", 0.8311, 0.1652, 0.0024], ["N", 0.1685, 0.6675, 0.0141], ["N", 0.3358, 0.0009, 0.0146], ["N", 0.1682, 0.1678, 0.0143], ["N", 0.3311, 0.4984, 0.0143], ["N", 0.5021, 0.836, 0.0142], ["N", 0.5019, 0.3339, 0.0138], ["N", 0.6635, 0.6651, 0.0146], ["N", 0.8336, 0.0001, 0.0157], ["N", 0.6662, 0.1684, 0.0146], ["N", 0.8357, 0.5037, 0.0151], ["N", 0.0013, 0.836, 0.0147], ["N", 0.9983, 0.3358, 0.0141], ["Ga", 0.1668, 0.6668, 0.058], ["Ga", 0.3339, 0.0003, 0.0581], ["Ga", 0.1674, 0.1668, 0.0583], ["Ga", 0.3332, 0.4998, 0.0583], ["Ga", 0.5002, 0.8342, 0.0583], ["Ga", 0.5, 0.3332, 0.0579], ["Ga", 0.6658, 0.666, 0.0585], ["Ga", 0.8335, 0.9997, 0.0591], ["Ga", 0.6658, 0.1666, 0.0585], ["Ga", 0.8339, 0.5003, 0.0586], ["Ga", 0.0008, 0.834, 0.0585], ["Ga", 0.0001, 0.3345, 0.0584], ["N", 0.0, 0.5, 0.0729], ["N", 0.1667, 0.8333, 0.0729], ["N", 0.0, 0.0, 0.0729], ["N", 0.1667, 0.3333, 0.0729], ["N", 0.3333, 0.6667, 0.0729], ["N", 0.3333, 0.1667, 0.0729], ["N", 0.5, 0.5, 0.0729], ["N", 0.6667, 0.8333, 0.0729], ["N", 0.5, 0.0, 0.0729], ["N", 0.6667, 0.3333, 0.0729], ["N", 0.8333, 0.6667, 0.0729], ["N", 0.8333, 0.1667, 0.0729], ["Ga", 0.0, 0.5, 0.1169], ["Ga", 0.1667, 0.8333, 0.1169], ["Ga", 0.0, 0.0, 0.1169], ["Ga", 0.1667, 0.3333, 0.1169], ["Ga", 0.3333, 0.6667, 0.1169], ["Ga", 0.3333, 0.1667, 0.1169], ["Ga", 0.5, 0.5, 0.1169], ["Ga", 0.6667, 0.8333, 0.1169], ["Ga", 0.5, 0.0, 0.1169], ["Ga", 0.6667, 0.3333, 0.1169], ["Ga", 0.8333, 0.6667, 0.1169], ["Ga", 0.8333, 0.1667, 0.1169], ["N", 0.1667, 0.6667, 0.1314], ["N", 0.3333, 1.0, 0.1314], ["N", 0.1667, 0.1667, 0.1314], ["N", 0.3333, 0.5, 0.1314], ["N", 0.5, 0.8333, 0.1314], ["N", 0.5, 0.3333, 0.1314], ["N", 0.6667, 0.6667, 0.1314], ["N", 0.8333, 1.0, 0.1314], ["N", 0.6667, 0.1667, 0.1314], ["N", 0.8333, 0.5, 0.1314], ["N", 0.0, 0.8333, 0.1314], ["N", 1.0, 0.3333, 0.1314], ["Ga", 0.1667, 0.6667, 0.1754], ["Ga", 0.3333, 1.0, 0.1754], ["Ga", 0.1667, 0.1667, 0.1754], ["Ga", 0.3333, 0.5, 0.1754], ["Ga", 0.5, 0.8333, 0.1754], ["Ga", 0.5, 0.3333, 0.1754], ["Ga", 0.6667, 0.6667, 0.1754], ["Ga", 0.8333, 1.0, 0.1754], ["Ga", 0.6667, 0.1667, 0.1754], ["Ga", 0.8333, 0.5, 0.1754], ["Ga", 0.0, 0.8333, 0.1754], ["Ga", 1.0, 0.3333, 0.1754], ["N", 0.0, 0.5, 0.1898], ["N", 0.1667, 0.8333, 0.1898], ["N", 0.0, 0.0, 0.1898], ["N", 0.1667, 0.3333, 0.1898], ["N", 0.3333, 0.6667, 0.1898], ["N", 0.3333, 0.1667, 0.1898], ["N", 0.5, 0.5, 0.1898], ["N", 0.6667, 0.8333, 0.1898], ["N", 0.5, 0.0, 0.1898], ["N", 0.6667, 0.3333, 0.1898], ["N", 0.8333, 0.6667, 0.1898], ["N", 0.8333, 0.1667, 0.1898], ["Ga", 0.0, 0.5, 0.2339], ["Ga", 0.1667, 0.8333, 0.2339], ["Ga", 0.0, 0.0, 0.2339], ["Ga", 0.1667, 0.3333, 0.2339], ["Ga", 0.3333, 0.6667, 0.2339], ["Ga", 0.3333, 0.1667, 0.2339], ["Ga", 0.5, 0.5, 0.2339], ["Ga", 0.6667, 0.8333, 0.2339], ["Ga", 0.5, 0.0, 0.2339], ["Ga", 0.6667, 0.3333, 0.2339], ["Ga", 0.8333, 0.6667, 0.2339], ["Ga", 0.8333, 0.1667, 0.2339], ["N", 0.1667, 0.6667, 0.2483], ["N", 0.3333, 1.0, 0.2483], ["N", 0.1667, 0.1667, 0.2483], ["N", 0.3333, 0.5, 0.2483], ["N", 0.5, 0.8333, 0.2483], ["N", 0.5, 0.3333, 0.2483], ["N", 0.6667, 0.6667, 0.2483], ["N", 0.8333, 1.0, 0.2483], ["N", 0.6667, 0.1667, 0.2483], ["N", 0.8333, 0.5, 0.2483], ["N", 0.0, 0.8333, 0.2483], ["N", 1.0, 0.3333, 0.2483], ["H", 0.3333, 1.0, 0.2713], ["H", 0.1667, 0.1667, 0.2713], ["H", 0.3333, 0.5, 0.2713], ["H", 0.5, 0.8333, 0.2713], ["H", 0.6667, 0.6667, 0.2713], ["H", 0.6667, 0.1667, 0.2713], ["H", 0.8333, 0.5, 0.2713], ["H", 0.0, 0.8333, 0.2713], ["H", 1.0, 0.3333, 0.2713], ["O", 0.7232, 0.509, 0.7249], ["O", 0.406, 0.6454, 0.9028], ["Zr", 0.626, 0.4536, 0.8123], ["O", 0.9932, 0.5261, 0.9578], ["O", 0.3187, 0.8648, 0.8487], ["Zr", 0.2759, 0.7029, 0.879], ["O", 0.8447, 0.6896, 0.9036], ["Zr", 0.808, 0.6983, 0.7447], ["O", 0.6763, 0.7986, 0.9015], ["O", 0.278, 0.562, 0.8477], ["O", 0.0578, 0.7959, 0.8332], ["O", 0.4641, 0.7558, 0.7375], ["O", 0.294, 0.0857, 0.8108], ["O", 0.3447, 0.6522, 0.673], ["Ti", 0.0402, 0.8675, 0.6991], ["O", 0.7405, 0.3755, 0.9025], ["O", 0.6416, 0.8159, 0.6708], ["O", 0.6979, 0.3389, 0.6741], ["O", 0.0152, 0.0133, 0.7841], ["O", 0.5409, 0.546, 0.8412], ["Zr", 0.2087, 0.981, 0.8538], ["O", 0.0557, 0.0238, 0.8408], ["Zr", 0.5207, 0.8294, 0.9298], ["O", 0.1429, 0.6195, 0.7898], ["O", 0.8253, 0.1529, 0.9603], ["O", 0.8149, 0.1497, 0.7909], ["Ti", 0.9758, 0.1765, 0.9376], ["O", 0.8689, 0.1994, 0.8574], ["Zr", 0.3112, 0.993, 0.9332], ["Zr", 0.7629, 0.0004, 0.8723], ["O", 0.7072, 0.3512, 0.9592], ["Zr", 0.8552, 0.5358, 0.9333], ["O", 0.0836, 0.5659, 0.8893], ["O", 0.8296, 0.677, 0.9601], ["O", 0.8533, 0.6588, 0.6713], ["Ti", 0.5709, 0.7388, 0.7687], ["O", 0.7899, 0.4254, 0.8005], ["Zr", 0.0407, 0.3834, 0.703], ["O", 0.3423, 0.9069, 0.7761], ["O", 0.3768, 0.431, 0.7239], ["O", 0.5166, 0.0069, 0.957], ["Zr", 0.35, 0.4094, 0.8606], ["Zr", 0.838, 0.8422, 0.933], ["O", 0.3445, 0.5541, 0.7738], ["O", 0.2139, 0.3755, 0.8976], ["O", 0.9111, 0.707, 0.7833], ["Zr", 0.6783, 0.1721, 0.7034], ["O", 0.9925, 0.4932, 0.673], ["Zr", 0.3242, 0.4864, 0.9365], ["Ti", 0.832, 0.5114, 0.6951], ["O", 0.6651, 0.7396, 0.7238], ["O", 0.4703, 0.4805, 0.9582], ["Zr", 0.4056, 0.1194, 0.7695], ["O", 0.0843, 0.2813, 0.7833], ["Zr", 0.4625, 0.9343, 0.8145], ["Zr", 0.1675, 0.1745, 0.8079], ["O", 0.6771, 0.8334, 0.959], ["Zr", 0.2758, 0.7159, 0.7506], ["O", 0.9779, 0.0103, 0.9595], ["Zr", 0.1867, 0.4651, 0.8056], ["Zr", 0.9104, 0.0939, 0.7616], ["Zr", 0.4809, 0.63, 0.6967], ["O", 0.3554, 0.2262, 0.8652], ["Zr", 0.6924, 0.1987, 0.929], ["O", 0.5968, 0.5811, 0.7748], ["O", 0.6289, 0.0255, 0.8434], ["O", 0.4897, 0.1249, 0.7261], ["O", 0.5156, 0.5119, 0.6708], ["O", 0.7705, 0.8465, 0.847], ["O", 0.1737, 0.8797, 0.6704], ["O", 0.3291, 0.1753, 0.6753], ["O", 0.7975, 0.6251, 0.8359], ["O", 0.1439, 0.3234, 0.958], ["Ti", 0.4038, 0.4161, 0.7655], ["O", 0.9196, 0.9042, 0.7264], ["O", 0.6209, 0.3161, 0.8458], ["O", 0.1428, 0.3011, 0.842], ["O", 0.5624, 0.1319, 0.7972], ["O", 0.7439, 0.0454, 0.7289], ["O", 0.3614, 0.6664, 0.959], ["O", 0.3641, 0.8499, 0.911], ["O", 0.2795, 0.2177, 0.7583], ["O", 0.6545, 0.0172, 0.9073], ["O", 0.8486, 0.3425, 0.7192], ["O", 0.9166, 0.0353, 0.907], ["O", 0.3332, 0.1497, 0.9583], ["O", 0.1924, 0.0188, 0.7184], ["Zr", 0.9747, 0.6026, 0.8128], ["Zr", 0.0436, 0.3718, 0.8736], ["O", 0.7635, 0.8504, 0.7779], ["O", 0.5215, 0.334, 0.7764], ["O", 0.5085, 0.7962, 0.8], ["O", 0.1552, 0.5347, 0.7289], ["O", 0.1882, 0.9607, 0.897], ["Zr", 0.9085, 0.8504, 0.815], ["Ti", 0.3433, 0.9983, 0.6969], ["Ti", 0.542, 0.3009, 0.8834], ["O", 0.5032, 0.0325, 0.6731], ["O", 0.3444, 0.378, 0.8093], ["O", 0.9783, 0.7044, 0.7205], ["O", 0.5032, 0.1541, 0.9082], ["O", 0.1644, 0.3249, 0.6754], ["O", 0.0372, 0.2004, 0.724], ["Zr", 0.2336, 0.2293, 0.7083], ["O", 0.9911, 0.4344, 0.8315], ["O", 0.2914, 0.8438, 0.7168], ["O", 0.1762, 0.8451, 0.9593], ["Zr", 0.7965, 0.9445, 0.6974], ["Zr", 0.6948, 0.658, 0.872], ["Zr", 0.7599, 0.2357, 0.8217], ["O", 0.532, 0.4603, 0.8933], ["O", 0.9709, 0.9678, 0.6723], ["O", 0.8097, 0.1322, 0.674], ["O", 0.9249, 0.2795, 0.9131]]}, "definitions": "The barrier for holes is the channel's valence edge less the insulator's, and that for electrons is the insulator's conduction edge less the channel's. By our own rule, the glass's valence edge passes over one filled level for every 20 anions, which in oxides usually puts it 0.2 to 0.7 eV under the highest, and with nitrogen can put it further. Its conduction edge passes over up to as many empty levels that are spread over fewer than ten atoms.", "run_times": ["r²SCAN and HSE06 on the channel's crystal (4 atoms): 11 s on 16 vCPUs (Intel Xeon).", "melt, quench and vibrations of the glass with PET-MAD, 6 runs (105 atoms): 2,358 to 2,592 s each on 4 vCPUs (AMD EPYC).", "r²SCAN relaxation of the glass in the DFT code, 6 runs (105 atoms): 241 to 847 s each on 16 vCPUs (AMD EPYC, Intel Xeon).", "levels of the glass in the DFT code, once with HSE06 and twice with dielectric-dependent PBE0, 6 runs (105 atoms): 270 to 961 s each on 16 vCPUs (AMD EPYC, Intel Xeon).", "melt and quench of the insulator on the channel with PET-MAD, 10 runs (282 atoms): 714 to 2,606 s each on 16 vCPUs (AMD EPYC, Intel Xeon).", "r²SCAN relaxation of the stack in the DFT code, 10 runs (372 atoms): 401 to 894 s each on 16 vCPUs (AMD EPYC, Intel Xeon)."]}